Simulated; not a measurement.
{"formula": "Ce3Ga3Ge2O10S3", "space_group": "C2", "property": "the gap and the moments in a hybrid functional", "method": {"name": "a hybrid functional, starting from the crystal as relaxed in r²SCAN", "program": "dft", "settings": {"hybrid": "r2SCANh"}, "run_in": "r²SCANh", "as_run": ["The DFT code calculated the crystal as relaxed in r²SCAN, with no atom moved and in its magnetic order, in r²SCANh, which has 10% exact exchange at every range, with the rest of exchange and correlation from r²SCAN."], "in_general": "Bands and any moments are made self-consistent in the hybrid from the ground state's magnetic order, with atoms held and without spin–orbit coupling. The less a crystal screens, the more exact exchange it needs. In our tests against 125 nonmagnetic solids' measured gaps, HSE06 was mostly nearer where PBE0 gave under 5 eV, which averaged 0.5 too wide. PBE0 was nearer above. Beyond 6.5 eV both fell short. The DFT code gives the levels and the moments, and our own scripts find the band edges among them.", "caveats": ["The starting structure is from Yan et al., Dalton Transactions, 2025, doi:10.1039/d5dt01100k."]}, "notes": ["The DFT code calculated the crystal as relaxed in r²SCAN, with no atom moved and in its magnetic order, in r²SCANh, which has 10% exact exchange at every range, with the rest of exchange and correlation from r²SCAN."], "values": {"band_gap_by_r²SCANh_in_eV": 2.4}, "structure": {"cell": {"a": 22.955, "b": 10.11, "c": 14.842, "beta": 130.25}, "sites": [["Ce", "4c", 0.0085, 0, 0.1332], ["Ce", "4c", 0.0139, 0.0047, 0.639], ["Ce", "4c", 0.1777, 0.4421, 0.8019], ["Ce", "4c", 0.1798, 0.4254, 0.3051], ["Ce", "4c", 0.1895, 0.4665, 0.5643], ["Ce", "4c", 0.1928, 0.4664, 0.0674], ["Ga", "2a", 0, 0.4446, 0], ["Ga", "2b", 0, 0.4416, 0.5], ["Ga", "4c", 0.0003, 0.4436, 0.2487], ["Ga", "4c", 0.0938, 0.7283, 0.5925], ["Ga", "4c", 0.0941, 0.7288, 0.3429], ["Ga", "4c", 0.0955, 0.7275, 0.0964], ["Ga", "4c", 0.0952, 0.7277, 0.8473], ["Ge", "4c", 0.1658, 0.1326, 0.4107], ["Ge", "4c", 0.1667, 0.1334, 0.6713], ["Ge", "4c", 0.1666, 0.1352, 0.1737], ["Ge", "4c", 0.1669, 0.1355, 0.9094], ["O", "2a", 0, 0.8078, 0], ["O", "2b", 0, 0.8125, 0.5], ["O", "4c", 0.0009, 0.8102, 0.7522], ["O", "4c", 0.0781, 0.0579, 0.3414], ["O", "4c", 0.0794, 0.0607, 0.5579], ["O", "4c", 0.0805, 0.0567, 0.068], ["O", "4c", 0.0815, 0.0588, 0.8514], ["O", "4c", 0.0873, 0.5451, 0.5848], ["O", "4c", 0.0878, 0.545, 0.8411], ["O", "4c", 0.0888, 0.5447, 0.0901], ["O", "4c", 0.0886, 0.5454, 0.3371], ["O", "4c", 0.163, 0.1106, 0.7867], ["O", "4c", 0.1704, 0.2991, 0.4438], ["O", "4c", 0.1718, 0.1554, 0.2977], ["O", "4c", 0.1716, 0.3013, 0.1498], ["O", "4c", 0.1731, 0.3026, 0.661], ["O", "4c", 0.1729, 0.3041, 0.9336], ["O", "4c", 0.2461, 0.0367, 0.512], ["O", "4c", 0.248, 0.0419, 0.7281], ["O", "4c", 0.2478, 0.0428, 0.233], ["O", "4c", 0.2485, 0.0455, 0.0157], ["S", "4c", 0.0081, 0.3158, 0.1323], ["S", "4c", 0.0097, 0.3175, 0.6356], ["S", "4c", 0.1537, 0.8087, 0.2788], ["S", "4c", 0.1552, 0.7939, 0.7801], ["S", "4c", 0.16, 0.7824, 0.5341], ["S", "4c", 0.1638, 0.7797, 0.0399]], "relaxed_in": "r²SCAN", "starting_structure": "a measured one, from a paper's table"}, "notes_on_the_results": {"notes": ["Band gap (r²SCANh): 2.40 eV, direct, at Γ. Both edges belong to the majority spin. r²SCAN's own gap is 0.77 eV, and direct, at a point near k = (0.83, 0, 0). Here k is in the reciprocal axes of the conventional cell.", "Moments in r²SCANh: Ce1 0.94 (0.93 before), Ce2 0.94 (0.94 before), Ce4 0.94 (0.94 before), Ce3 0.94 (0.94 before), Ce5 0.94 (0.93 before), Ce6 0.94 (0.93 before) μB, with a net moment of 3.00 μB per formula unit."]}, "run_times": {"this_calculation": ["r²SCANh single point, with its SCF unconverged (84 atoms, 4 k-points, spin-polarised): 26 min on 32 vCPUs (Intel Xeon).", "r²SCANh single point (84 atoms, 4 k-points, spin-polarised): 1.9 h on 32 vCPUs (AMD EPYC).", "r²SCANh single point with band energies, with its SCF unconverged (84 atoms, 4 k-points, bands at 2 k-points, spin-polarised): 13 min on 32 vCPUs (AMD EPYC).", "r²SCANh single point with band energies (84 atoms, 4 k-points, bands at 2 k-points, spin-polarised): 3.1 h on 32 vCPUs (AMD EPYC).", "Together these used 180 vCPU-hours."]}}